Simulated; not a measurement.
{"what": "The least recoil energy that knocks Zn off a surface, as in sputtering and in the ion step of plasma atomic layer etching", "surface": "bare zinc-blende ZnS(110)", "kick": "It's given to the Zn atom, along the outward normal.", "series": "Other records change the material, its ending, the modifier, its coverage, the kicked atoms or the angle.", "method": "Born–Oppenheimer molecular dynamics in plane-wave PAW DFT, with r²SCAN in VASP, a cutoff of 400 eV and no dipole correction. It has a shifted 2×2 mesh, Gaussian smearing of 0.08 eV, whose free energy it follows, and the PAW files S and Zn.", "search": "The kicked atoms are given one common velocity, and the rest start still, at 0 K. Velocity Verlet moves them on VASP's forces, with no thermostat and a time step that keeps each move under about 0.1 Å. As bonds stretch, the electrons are solved again from spin-polarised starts, and a lower state is taken. A trial near the threshold then goes back to about where that state became the lower. The energy that it still gains is added to the outward motion of the kicked atoms and their ligands. A trial ends once the leading atom has turned back, or has come clear, with whatever it carries, by 2.5 Å more than the covalent radii's sum and at least 4 Å, or by 0.8 Å less once it's over the whole slab and pulled by under 0.2 eV/Å. One that does neither in 1.6 ps or 700 steps, or that nears the slab's next image, counts as not leaving. One that is clear counts as leaving if it has energy to spare. That is its kinetic energy along the normal, less the binding that remains and the numerical drift of the total energy, of which a hot molecule, or one with atoms that weren't kicked, is charged only its rise's share. The binding comes from the slab and the fragment calculated apart, each neutral and as it stands. Kicks are tried until one that takes it off and one that doesn't lie within 6%. That assumes that a stronger kick never does less, which can fail where the atom runs into others or can take them with it. Where that seemed likely, a weaker kick was tried too.", "limits": "This is one site and one direction, and counts only the first flight. What leaves is taken to be neutral, and the electrons stay in their lowest state that was found. Their total spin is free to change, which a real flight may be too quick for, and would then cost more. There are no vibrations, which would spread the threshold, and no spin–orbit coupling, which would lower it for a heavy open-shell atom. It isn't the ion energy at which sputtering begins, since an ion passes on only part of its energy, and that has to be turned outwards.", "check_against_measurements": "Three thresholds in r²SCAN were checked against electron-beam damage. A threshold's largest part is the energy to free an atom, which was checked by 24 elements' cohesive energies, without zero-point or spin–orbit terms. In r²SCAN those are a mean of 0.36 eV (6%) off, and the differences between elements 0.51 eV (25%), of which 94% have the right sign. The three thresholds meet the marks that were set beforehand, and those differences miss theirs, of 20%. Neither check has a surface of this sort, so it's unchecked.", "slab": "Zn₃₀S₃₀, over 122 Å². The slab was cut from the bulk crystal, with 5 atomic layers and a bare, relaxed back. The lowest 2 are held. Its lattice is r²SCAN+rVV10's, from our DFT code. Its free atoms were relaxed in r²SCAN in VASP, to a largest force of 0.03 eV/Å.", "threshold_in_r²SCAN": {"eV": 7.22, "between_eV": [7.027, 7.413], "found": "as the middle of those two kicks, to within 2.7%", "the_Zn_leaves_just_above_it_as": "Zn", "ratio_to_the_frozen_removal_energy": 1.34}, "the_kicked_atoms": {"about": "In r²SCAN, before the kick. Bonds are judged by distance, up to 1.25 times the covalent radii's sum, but none is counted between a compound's cations, and only one for an H on a non-metal. Bader's charges scatter by about 0.1 e between like atoms.", "kicked_mass_Da": 65.4, "depth_of_the_Zn_under_the_highest_atom_Å": 0.56, "bonds_to_the_rest_Å": {"Zn–S": [2.24, 2.25, 2.28]}, "Bader_charges_e": {"the_kicked_Zn": 0.9, "mean_of_the_atoms_that_hold_it": {"S": -0.9}}, "the_slab's_gap_on_these_k_points_eV": 3.64}, "frozen_removal_energy": {"about": "The energy to take the kicked atoms far away with every atom frozen, theirs and the slab's, as single points on the r²SCAN structure. The slab and the free atoms are each neutral, and each the lowest that a few starting spins led to. The other methods start from r²SCAN's electronic states, and only rVV10 has long-range dispersion. Nothing relaxes, so it's more than a desorption energy.", "eV": {"r²SCAN": 5.37, "r²SCAN+rVV10": 5.55, "PBEsol": 5.36, "RPBE": 4.24, "HSE06": 5.36}, "the_methods": "agree that it costs energy", "spread_eV": 1.31, "spread_%_of_r²SCAN's": 24.3, "moments_in_r²SCAN_μB": {"free Zn": 0, "the slab that is left": 2.0}}, "trials_in_r²SCAN": [{"kick_eV": 7.027, "outcome": "the Zn turned back", "after_fs": 240, "steps_calculated": 79, "highest_rise_Å": 3.56, "gained_by_changes_of_spin_state_eV": 0.07, "drift_of_the_total_energy_%_of_the_kick": 2.0}, {"kick_eV": 7.413, "outcome": "Zn leaves", "after_fs": 215, "steps_calculated": 64, "highest_rise_Å": 4.31, "kinetic_energy_along_the_normal_eV": 0.21, "binding_that_remains_eV": 0.07, "spare_eV": 0.08, "gained_by_changes_of_spin_state_eV": 0.03, "drift_of_the_total_energy_%_of_the_kick": 0.8}, {"kick_eV": 7.821, "outcome": "Zn leaves", "after_fs": 162, "steps_calculated": 55, "highest_rise_Å": 4.36, "kinetic_energy_along_the_normal_eV": 0.88, "binding_that_remains_eV": 0.04, "spare_eV": 0.76, "gained_by_changes_of_spin_state_eV": 0.01, "drift_of_the_total_energy_%_of_the_kick": 1.0}], "the_slowest_flight_that_left": {"about": "In r²SCAN, after the kick of 7.413 eV. The rise, the kinetic energy and the pull are along the normal, for the centre of mass of the kicked atoms with any ligands that hung on them, less any that have broken away. Their moment is that within the PAW spheres, which hold only part of it.", "columns": ["fs", "rise_Å", "kinetic_energy_eV", "the_cell's_potential_energy_eV", "pull_back_eV_per_Å", "moment_μB"], "rows": [[12.76, 0.59, 6.82, 0.56, 1.55, 0.0], [23.02, 1.04, 6.01, 1.33, 2.15, 0.0], [36.45, 1.57, 4.72, 2.52, 2.71, 0.0], [49.23, 2.01, 3.45, 3.58, 2.84, 0.0], [67.81, 2.53, 1.98, 4.79, 2.71, 0.0], [91.54, 3.03, 1.11, 5.71, 1.5, 0.32], [125.52, 3.52, 0.4, 6.38, 1.1, 0.28], [180.72, 4.03, 0.24, 6.39, 0.07, 0.05]], "hardest_pull_eV_per_Å": 2.95, "at_a_rise_of_Å": 1.84, "as_Zn_comes_clear": {"angle_from_the_normal_deg": 51, "kinetic_energy_of_its_sideways_motion_eV": 0.31, "kinetic_energy_of_the_slab_eV": 1.13, "largest_move_of_an_atom_of_the_slab_Å": 0.51}}, "least_energy_of_a_particle_that_could_give_the_kick": {"about": "By the kinematics of one elastic head-on collision, from the r²SCAN threshold. They hold only for one direct hit from behind the atom, as by an electron that has crossed a thin foil, and aren't thresholds for a plasma's ions.", "an_ion_eV": {"He": 33.2, "Ne": 10.0, "Ar": 7.67, "Kr": 7.33, "Xe": 8.13}, "an_electron_keV": 183.0}, "tests_of_the_method": {"The frozen removal energy in r²SCAN on a Γ-centred 3×3 mesh": {"eV": 5.37, "difference_eV": 0.0, "difference_%": 0.0}}, "structure": {"about": "In Å, with atoms counted from 0.", "cell": [[11.391, 0.0, 0.0], [0.0, 10.739, 0.0], [0.0, 0.0, 21.9]], "symbols": ["Zn", "Zn", "Zn", "Zn", "Zn", "Zn", "S", "S", "S", "S", "S", "S", "Zn", "Zn", "Zn", "Zn", "Zn", "Zn", "S", "S", "S", "S", "S", "S", "Zn", "Zn", "Zn", "Zn", "Zn", "Zn", "S", "S", "S", "S", "S", "S", "Zn", "Zn", "Zn", "Zn", "Zn", "Zn", "S", "S", "S", "S", "S", "S", "Zn", "Zn", "Zn", "Zn", "Zn", "Zn", "S", "S", "S", "S", "S", "S"], "positions": [[7.594, 10.372, 2.551], [7.594, 5.002, 2.551], [0.0, 10.372, 2.551], [0.0, 5.002, 2.55], [3.797, 10.372, 2.551], [3.797, 5.002, 2.551], [9.492, 3.935, 2.0], [9.492, 9.304, 2.0], [1.898, 3.935, 2.0], [1.898, 9.304, 2.0], [5.695, 3.935, 2.001], [5.695, 9.304, 2.001], [9.492, 2.704, 3.959], [9.492, 8.074, 3.959], [1.899, 2.704, 3.959], [1.899, 8.074, 3.959], [5.695, 2.704, 3.959], [5.695, 8.073, 3.959], [0.0, 6.721, 4.039], [0.0, 1.351, 4.039], [3.797, 6.72, 4.039], [3.797, 1.351, 4.039], [7.594, 6.72, 4.039], [7.594, 1.351, 4.039], [11.391, 5.38, 5.951], [0.0, 10.75, 5.953], [3.773, 5.377, 5.943], [3.773, 10.747, 5.944], [7.617, 5.377, 5.942], [7.617, 10.747, 5.944], [1.89, 9.368, 5.945], [1.89, 3.998, 5.945], [5.695, 9.388, 5.937], [5.695, 4.018, 5.937], [9.499, 9.368, 5.945], [9.5, 3.998, 5.945], [1.913, 8.068, 7.924], [1.912, 2.698, 7.923], [5.693, 8.087, 7.913], [5.693, 2.717, 7.915], [9.473, 8.072, 7.927], [9.47, 2.707, 7.93], [3.798, 1.344, 7.847], [3.798, 6.714, 7.846], [7.588, 1.345, 7.848], [7.587, 6.714, 7.846], [11.385, 1.361, 7.844], [11.387, 6.729, 7.842], [3.782, 10.355, 9.333], [3.78, 4.987, 9.333], [7.605, 10.354, 9.333], [7.603, 4.985, 9.332], [11.39, 10.376, 9.319], [11.39, 5.008, 9.319], [5.692, 3.938, 9.881], [5.694, 9.306, 9.881], [9.499, 3.932, 9.894], [9.5, 9.299, 9.891], [1.887, 3.928, 9.887], [1.888, 9.297, 9.889]], "held_atoms": [0, 1, 2, 3, 4, 5, 6, 7, 8, 9, 10, 11, 12, 13, 14, 15, 16, 17, 18, 19, 20, 21, 22, 23], "kicked_atoms": [48], "direction_of_the_kick": [0, 0, 1], "moves_of_over_0.2_Å_by_the_end_of_the_trial_at_7.413_eV": {"Zn 36": [-0.03, 0.17, 0.25], "Zn 38": [-0.04, 0.11, 0.17], "Zn 48": [-0.22, -1.37, 4.31], "Zn 50": [0.0, 0.15, 0.3], "Zn 52": [0.06, 0.12, 0.39], "S 55": [-0.14, 0.36, 0.14], "S 59": [0.31, 0.4, 0.09]}}, "run_times": ["r²SCAN relaxation in VASP (60 atoms): 539 s on 32 vCPUs (Intel Xeon).", "single point in VASP (r²SCAN), 6 runs (59 to 60 atoms): 158 to 1,108 s each on 32 vCPUs (AMD EPYC, Intel Xeon).", "single points of a free atom or molecule in VASP, in several spin states (r²SCAN) (1 atoms): 25 s on 16 vCPUs (AMD EPYC).", "a leg of a r²SCAN trajectory in VASP, 12 runs (60 atoms): 621 to 9,886 s each on 32 vCPUs (AMD EPYC, Intel Xeon).", "single points in VASP (r²SCAN, r²SCAN+rVV10, PBEsol, RPBE), 2 runs (59 to 60 atoms): 279 to 554 s each on 32 vCPUs (AMD EPYC).", "single points of a free atom or molecule in VASP, in several spin states (r²SCAN, r²SCAN+rVV10, PBEsol, RPBE) (1 atoms): 69 s on 16 vCPUs (AMD EPYC).", "r²SCAN single point in VASP, with Bader's charges by critic2 (60 atoms): 402 s on 32 vCPUs (Intel Xeon).", "single points in VASP (r²SCAN, HSE06), 2 runs (59 to 60 atoms): 1,874 to 3,212 s each on 32 vCPUs (AMD EPYC).", "single points of a free atom or molecule in VASP, in several spin states (r²SCAN, HSE06) (1 atoms): 53 s on 16 vCPUs (AMD EPYC)."]}